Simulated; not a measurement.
{"formula": "Sc4Pd2CuAl", "space_group": "R-3m", "property": "plasma frequency and Fermi velocity", "method": {"name": "r²SCAN", "program": "The DFT code and BoltzTraP2 26.3.1", "known_error": "In our tests on 28 metals, its plasma frequencies missed the measured ones by 13% in the median and were mostly too high, most of all in the magnets Fe and FeSn, at 1.7 and 2.6 times the measured."}, "notes": ["BoltzTraP2 interpolated the bands from 396 irreducible k-points. The sums over the Fermi surface are at 300 K, without spin–orbit coupling. The plasma frequency is Drude's, unscreened. All electrons are taken to have one mean free path λ, which isn't calculated. Correlations that make electrons heavier are left out."], "structure": {"cell": {"a": 4.675, "c": 22.951}, "sites": [["Sc", "6c", 0, 0, 0.12], ["Sc", "6c", 0, 0, 0.3712], ["Pd", "6c", 0, 0, 0.243], ["Cu", "3a", 0, 0, 0], ["Al", "3b", 0, 0, 0.5]], "relaxed_in": "r²SCAN", "starting_structure": "a calculated one from the Alexandria database"}, "values": {"plasma_frequency_eV": 3.84, "rms_fermi_velocity_1e5_m_per_s": 4.26, "resistivity_times_mean_free_path_1e-16_ohm_m2": 14.9, "lowest_plasma_frequency_eV": 3.69, "highest_plasma_frequency_eV": 3.91, "resistivity_times_mean_free_path_along_best_axis_1e-16_ohm_m2": 14.4, "resistivity_times_mean_free_path_along_worst_axis_1e-16_ohm_m2": 16.0}, "ground_state": {"method": "r²SCAN", "program": "dft", "energy_above_hull_meV_per_atom": 26, "magnetic_order": "none"}, "notes_on_the_results": {"notes": ["The plasma frequency is 3.91 eV in the ab plane and 3.69 along c, with a root mean square of 3.84. On their own k-mesh, these sums have 0.56 states per eV and atom at the Fermi level.", "The resistivity times λ is 14.4 × 10⁻¹⁶ Ω m² in the ab plane and 16.0 along c, with a harmonic mean of 14.9."]}, "run_times": {"this_property": ["r²SCAN single point with band energies, 2 runs (8 atoms, 338 k-points): 15 s (bands at 58 k-points) and 19 s (bands at 144 k-points) on 4 vCPUs (AMD EPYC).", "r²SCAN single point with band energies, 3 runs (8 atoms, 338 k-points): from 13 s to 14 s (both of those: bands at 320 k-points) on 16 vCPUs (AMD EPYC), summing to 41 s.", "BoltzTraP2, band interpolation and Boltzmann transport, 3 runs (8 atoms, 5 bands): from 5 s (58 irreducible k-points) to 6 s (396 irreducible k-points) on 4 vCPUs (AMD EPYC), summing to 17 s.", "Together these used 14 vCPU-minutes."]}}